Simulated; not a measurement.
{"formula": "MgCoCr4O8", "space_group": "I-4m2", "property": "relaxed structure and formation energy", "method": {"name": "r²SCAN+U (U = 2.3 eV on Co and 1 eV on Cr)", "program": "dft", "known_error": "On oxides and halides with a U in our tests, it missed measured formation enthalpies by 0.03 eV per atom and volumes by 1% on average. Its competing phases and elements may have used any of our builds. Put on one zero, their energies agreed within 0.13 meV per atom in nine of ten, but about one magnetic run in fifty ended in another state."}, "notes": ["The hull is built from a list of measured and predicted phases of these elements, in the same method. Most of those were relaxed by a learned potential and then loosely by DFT, which in a few left the potential's cell as it was.", "The energies of the metals with a U, and of O₂, F₂ and Cl₂, each have a shift that is fitted to measured formation enthalpies.", "A label such as O1 counts that element's sites, in the structure's order.", "The formation energy is relative to hcp Mg, Co's fitted energy, Cr's fitted energy and O₂'s fitted energy.", "Our list of phases has no other structure of this formula, so none was compared.", "Its gap is called direct or indirect in the zone of the magnetic cell, which is twice as large as the crystal's primitive cell and folds its bands.", "In our tests on oxides, the gap in r²SCAN with a U missed measured ones by 0.5 eV on average, and was about as often too wide as too narrow.", "r²SCAN+U can choose the wrong magnetic order, or give one to a crystal that really has none."], "caution": "Some of these results are doubtful; see the notes after them.", "values": {"formation_energy_eV_per_atom": -2.375, "energy_above_hull_meV_per_atom": 1, "band_gap_eV": 3.02, "gap_is_direct": false, "least_direct_gap_eV": 3.05, "density_g_per_cm3": 4.79, "volume_Å3_per_atom": 10.38, "magnetic_order": "antiferromagnetic", "kind_of_order_is_decided_in_this_method": true, "net_moment_μB_per_formula_unit": 0.0, "dimensions_of_bonding": 3, "is_polar": false, "nearest_neighbours_Å": {"Mg–O": 1.97, "Co–O": 1.98, "Cr–O": 2.0}, "neighbours": {"Mg": "4 O at 1.97 Å [MgO₄ tetrahedron]", "Co": "4 O at 1.98 Å [CoO₄ tetrahedron]", "Cr": "6 O at 2.00 Å [CrO₆ octahedron, angles 84 to 96°]", "O1": "1 Co at 1.98 Å and 3 Cr at 2.00 Å", "O2": "1 Mg at 1.97 Å and 3 Cr at 2.00 Å"}, "shortest_distances_of_other_pairs_Å": {"Cr–Cr": 2.94, "Mg–Cr": 3.45, "Co–Cr": 3.45, "Mg–Co": 3.61}, "lowest_mixture_of_other_formulas": [{"formula": "CoCr2O4", "space_group": "Fd-3m", "share_of_atoms": 0.5, "formation_energy_eV_per_atom": -2.13, "structure_is_from": "the Materials Project"}, {"formula": "MgCr2O4", "space_group": "Fd-3m", "share_of_atoms": 0.5, "formation_energy_eV_per_atom": -2.621, "structure_is_from": "the Materials Project"}], "energy_above_that_mixture_meV_per_atom": 1}, "structure": {"cell": {"a": 5.915, "c": 8.311}, "sites": [["Mg", "2a", 0, 0, 0], ["Co", "2c", 0, 0.5, 0.25], ["Cr", "8i", 0.2504, 0, 0.3743], ["O", "8i", 0.2263, 0, 0.6139], ["O", "8i", 0.2734, 0, 0.1347]], "relaxed_in": "r²SCAN+U (U = 2.3 eV on Co and 1 eV on Cr)", "before_relaxation": {"source": "a calculated one from the Open Quantum Materials Database", "space_group": "I-4m2", "cell": {"a": 6.045, "c": 7.993}, "sites": [["Mg", "2a", 0, 0, 0], ["Co", "2c", 0, 0.5, 0.25], ["Cr", "8i", 0.2511, 0, 0.3748], ["O", "8i", 0.2204, 0, 0.6236], ["O", "8i", 0.2785, 0, 0.1266]]}}, "notes_on_the_results": {"notes": ["DFT reaches this structure both by itself and after a learned potential has taken the relaxation's first steps. No distortion of lower symmetry was looked for, except any that an order of spins or orbitals brings, so the crystal may be unstable against one.", "The crystal's structure is within 0.1 Å of space group F-43m.", "Through its 4 O, Mg shares corners with 12 Cr. Through its 4 O, Co shares corners with 12 Cr. Through its 6 O, Cr shares edges with 6 Cr, and corners with 3 Mg and 3 Co.", "In rougher runs, whose k-points may differ, another magnetic order lies only 0.5 meV per Co or Cr atom above the one that is given, and has a gap in r²SCAN+U that is about 0.3 eV narrower.", "In its magnetic order, a distortion strains the crystal by up to 0.4% and shifts atoms by up to 0.01 Å, which is averaged out in the structure that is given.", "Occupations of the d shells' natural orbitals, out of 1 for each spin, with U = 2.3 eV on Co and 1 eV on Cr: Co, majority 1.00 × 2, 0.99 × 3 and minority 0.99 × 2, 0.10 × 3; Cr, majority 0.98 × 3, 0.31, 0.30 and minority 0.24 × 2, 0.09 × 3.", "The electrons with a U may settle in several states, and this is the lowest that a search found in this cell."]}, "run_times": {"relaxation_and_ground_state": ["The learned potential PET-OMat, first guess at the structure, which DFT may not use (14 atoms): 9 s on 4 vCPUs (AMD EPYC).", "r²SCAN+U single point, 18 runs (spin-polarised): from 11 s (14 atoms, 4×4×4 k-mesh, light settings) to 69 s (14 atoms, 7×7×7 k-mesh) on 4 vCPUs (AMD EPYC), summing to 8.4 min.", "r²SCAN+U single point, 4 runs (spin-polarised): from 12 s (28 atoms, 32 k-points, light settings) to 58 s (28 atoms, 256 k-points) on 16 vCPUs (AMD EPYC), summing to 2.0 min.", "r²SCAN+U search for the lowest filling of the orbitals, 3 runs (spin-polarised, light settings): from 48 s to 75 s (both of those: 14 atoms, 16 k-points) on 4 vCPUs (AMD EPYC), summing to 3.2 min.", "r²SCAN+U relaxation, 2 runs (14 atoms, 75 k-points, spin-polarised): 27 s (5 steps) and 37 s (7 steps) on 4 vCPUs (AMD EPYC).", "r²SCAN+U relaxation, 3 runs (spin-polarised): from 25 s (14 atoms, 75 k-points, 7 steps) to 31 s (28 atoms, 32 k-points, 6 steps) on 16 vCPUs (AMD EPYC), summing to 83 s.", "r²SCAN+U single point (14 atoms, 4×4×4 k-mesh, light settings): 9 s on 4 vCPUs (AMD EPYC).", "r²SCAN+U single point with band energies, 3 runs (28 atoms, 256 k-points, spin-polarised): from 84 s (bands at 30 k-points) to 2.5 min (bands at 86 k-points) on 16 vCPUs (AMD EPYC), summing to 6.1 min.", "Together these used 3.4 vCPU-hours."]}}